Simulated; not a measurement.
{"formula": "Cr6C3N", "space_group": "R3", "property": "a calculation that gave no result", "of": {"calculation": "magnetocrystalline anisotropy", "settings": {"functional": "r2SCAN", "self-consistent": false}}, "method": {"name": "magnetocrystalline anisotropy, for the crystal as relaxed in r²SCAN", "program": "dft"}, "notes": ["The remaining notes are on the crystal's structure and ground state.", "r²SCAN can give a metal moments that are too large, or that the real one lacks, and can choose the wrong order.", "r²SCAN puts the magnetic metals Cr, Fe and Co too low in energy beside many of their compounds, so this crystal's energy above the hull may be too high."], "caution": "The crystal's structure or ground state is in some doubt; see the notes after the results.", "structure": {"cell": {"a": 4.933, "c": 13.908}, "sites": [["Cr", "9b", 0.0153, 0.3532, 0], ["Cr", "9b", 0.0193, 0.6658, 0.5006], ["C", "3a", 0, 0, 0.2385], ["C", "3a", 0, 0, 0.4273], ["C", "3a", 0, 0, 0.9288], ["N", "3a", 0, 0, 0.7391]], "relaxed_in": "r²SCAN", "starting_structure": "a calculated one from the Alexandria database"}, "ground_state": {"method": "r²SCAN", "program": "dft", "energy_above_hull_meV_per_atom": 110, "magnetic_order": "ferrimagnetic"}, "notes_on_the_results": {"notes": ["The anisotropy is not settled, since the spins' response to spin–orbit coupling comes out unstable. An unstable response may be the method's fault, or the calculated collinear order may be no minimum.", "The remaining notes are on the crystal's structure and ground state.", "Another structure of this formula, one from the Materials Project in space group C2/m, lies 30 meV per atom below the crystal.", "A non-collinear magnetic order, of which none was calculated, is likely to be lower.", "In its magnetic order, a distortion strains the crystal by up to 0.4% and shifts atoms by up to 0.05 Å, which is averaged out in the structure that is given."]}, "run_times": {"this_calculation": ["r²SCAN single point with force-theorem magnetic anisotropy, stopped by an error, 3 runs (10 atoms, 448 k-points, spin-polarised): 3.3 to 6.9 min each on 16 vCPUs (Intel Xeon), summing to 14 min."]}}